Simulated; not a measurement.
{"material": "amorphous Si₄₅N₃₉C₁₆ at 2.666 g/cm³", "family": "covalent amorphous films", "design": {"base": "Si", "second": "C", "second_percent": 16, "third": "N", "third_percent": 39, "fourth": null, "fourth_percent": 0, "packing": 92}, "nominal_atomic_percent": {"C": 16.0, "N": 39.0, "Si": 45.0}, "method": "One cell of this glass, which learned potentials quenched from the melt and DFT then relaxed. One cell's values scatter about the glass's. Springs hindered gas molecules from forming while it was hot, and where there is Si they also hinder any O from bonding to C or H. The density is an input. So fast a quench leaves far more dangling bonds than a real film has, and the composition may really crystallise or unmix. VASP then calculated the cells in r²SCAN+rVV10 at one k-point, without spin. A cell counts as relaxed if no force is over 0.15 eV/Å. A learned potential proposes how the ions follow a strain or a field, and directions in which it slides are pinned. That can leave one cell's modulus a fifth too high. The moduli are Voigt's averages, an upper bound. Neighbours are counted within 0.4 Å of the sum of their covalent radii but not across four-membered rings, and their means are over the atoms other than hydrogen. The mean bond length averages each kind of bond's median, and leaves out bonds to hydrogen. The formation energy is from the elements' crystals and molecules, whose runs had their own cutoff and k-meshes, with no correction. The electrons' responses are plain r²SCAN's. The spectrum is of independent electrons on a finer mesh, with the empty bands raised by HSE06's shift. The index is at 633 nm, from ε∞ in a finite field, with that spectrum's dispersion. A defect's absorption can pull a cell's index below √ε∞.", "check_against_measurements": {"summary": "Against measurements on deposited films, at their measured densities, this method's mean error, and its root-mean-square error in a change, were: Young's modulus 15% high and 31% (9 cases, and 4 with no value); index 31% high and 76% (10 cases, and 7 with no value); dielectric constant κ 4% low and 23% (13 cases, and 1 with no value). Over amorphous materials of all sorts, they were 1% high and 2% for 50 bond lengths, and 1% high and 13% for 53 coordination numbers. The index did no better than predicting no change. No formation energy or thermal conductivity was compared.", "properties": {"Young's modulus": {"bar": "missed, with an error in a change of 31%, against a bar of 22% and 143% for predicting no change", "least_change_taken_as_resolved": "37%"}, "dielectric constant κ": {"bar": "missed, with an error in a change of 23%, against a bar of 15% and 40% for predicting no change", "least_change_taken_as_resolved": "27%"}, "mean bond length": {"bar": "missed, with an error in a change of 2.7% among films, against a bar of 2% and 22% for predicting no change", "least_change_taken_as_resolved": "4%"}, "mean coordination number": {"bar": "missed, with an error in a change of 13% (15% among films), against a bar of 10% and 69% for predicting no change", "least_change_taken_as_resolved": "17%"}}, "failed": {"refractive index": "an error in a change of 76%, against a bar of 3.5% and 18% for predicting no change"}}, "atoms_in_the_cell": {"C": 16, "N": 40, "Si": 46}, "density_g_per_cm3": 2.666, "youngs_modulus_gpa": 216.861, "mean_coordination": 3.529, "mean_bond_length_angstrom": 1.813, "formation_energy_ev_per_atom": -0.602, "pressure_gpa": -8.23, "bulk_modulus_gpa": 118.602, "shear_modulus_gpa": 90.718, "hse06_gap_between_levels_at_gamma_ev": 0.414, "failures": ["It gave no response to a field. Its gap in r²SCAN is under 0.25 eV, which is too narrow for a finite field."], "structure_from_the_learned_potential": {"cubic_cell_side_angstrom": 10.839, "positions_angstrom": {"C": [[9.705, 8.72, 6.308], [0.064, 9.218, 1.311], [1.022, 5.603, 3.095], [9.988, 3.252, 3.729], [0.611, 1.167, 7.693], [2.129, 6.265, 2.352], [1.812, 3.056, 2.154], [4.697, 6.643, 4.063], [0.202, 6.723, 10.555], [2.489, 8.295, 10.563], [2.889, 2.194, 9.681], [4.758, 4.2, 2.618], [2.764, 4.2, 4.754], [10.804, 5.56, 6.105], [8.2, 6.161, 0.418], [2.07, 7.36, 5.281]], "N": [[5.574, 10.418, 2.133], [8.051, 8.425, 8.326], [7.61, 2.228, 6.723], [7.594, 4.44, 2.415], [1.344, 7.486, 7.803], [2.67, 0.3, 1.358], [8.328, 8.759, 0.14], [8.682, 0.351, 7.951], [0.207, 0.777, 2.742], [0.58, 1.059, 10.752], [7.996, 4.277, 5.074], [10.118, 4.172, 0.846], [5.692, 8.634, 10.253], [7.497, 10.239, 4.54], [3.866, 4.024, 8.198], [4.379, 6.644, 6.986], [7.426, 3.564, 10.461], [3.612, 9.082, 7.946], [8.472, 10.687, 2.122], [5.369, 4.21, 5.767], [7.533, 6.356, 10.099], [7.02, 0.453, 10.7], [3.993, 1.495, 3.404], [0.957, 4.241, 9.031], [2.819, 5.072, 0.054], [4.313, 10.598, 10.283], [3.601, 1.073, 7.008], [3.009, 9.111, 2.763], [6.837, 1.967, 3.171], [4.688, 9.29, 5.457], [6.077, 10.567, 7.098], [10.69, 9.425, 9.202], [9.812, 0.754, 5.339], [6.662, 4.799, 7.778], [6.797, 7.932, 5.911], [9.388, 4.819, 8.881], [1.582, 1.616, 4.915], [5.798, 1.877, 8.783], [10.089, 3.184, 6.678], [5.049, 2.082, 0.745]], "Si": [[7.266, 8.072, 9.814], [10.616, 4.443, 7.677], [4.433, 4.823, 4.412], [9.283, 9.995, 4.889], [9.356, 9.574, 8.043], [4.954, 5.022, 7.261], [8.211, 7.605, 6.803], [2.626, 2.591, 3.9], [8.013, 3.301, 3.602], [1.224, 1.595, 9.27], [7.012, 1.02, 7.712], [3.891, 10.673, 2.7], [5.241, 2.414, 2.495], [7.07, 0.2, 3.043], [6.398, 2.114, 10.409], [5.735, 10.19, 0.317], [4.38, 10.276, 6.927], [10.512, 10.414, 10.627], [6.97, 3.758, 6.338], [0.187, 4.065, 2.391], [9.655, 7.692, 0.654], [2.911, 7.635, 7.041], [9.578, 1.526, 6.917], [5.161, 7.505, 5.583], [3.689, 1.178, 0.105], [8.359, 4.391, 0.912], [2.009, 9.316, 1.304], [0.927, 8.05, 9.376], [1.966, 6.586, 0.471], [10.79, 1.621, 4.235], [3.059, 7.494, 3.586], [1.253, 1.397, 1.529], [10.056, 10.19, 2.674], [6.411, 9.624, 5.682], [7.662, 4.808, 9.152], [0.38, 7.433, 6.275], [6.119, 5.54, 2.298], [8.412, 10.499, 0.426], [1.501, 5.509, 4.931], [4.018, 9.016, 9.651], [1.923, 1.307, 6.546], [4.172, 2.243, 8.288], [9.702, 4.215, 5.336], [3.048, 4.533, 1.76], [10.587, 4.972, 10.149], [2.654, 4.057, 9.477]]}}, "structure_relaxed_by_dft": {"cubic_cell_side_angstrom": 10.839, "positions_angstrom": {"C": [[9.718, 8.734, 6.33], [0.163, 9.297, 1.325], [0.876, 5.763, 3.042], [9.994, 3.283, 3.734], [0.604, 1.204, 7.683], [2.142, 6.272, 2.335], [1.778, 3.117, 2.139], [4.787, 6.649, 3.946], [0.237, 6.755, 10.573], [2.514, 8.317, 10.544], [2.891, 2.206, 9.679], [4.771, 4.226, 2.549], [2.767, 4.253, 4.732], [10.804, 5.593, 6.104], [7.237, 5.898, 0.623], [2.096, 7.389, 5.255]], "N": [[5.599, 10.436, 2.146], [8.115, 8.311, 8.429], [7.639, 2.199, 6.752], [7.581, 4.381, 2.479], [1.373, 7.504, 7.79], [2.685, 0.34, 1.352], [8.415, 8.599, 0.238], [8.682, 0.314, 7.963], [0.213, 0.832, 2.744], [0.566, 1.09, 10.75], [8.01, 4.252, 5.102], [10.007, 4.263, 0.83], [5.734, 8.643, 10.3], [7.532, 10.215, 4.542], [3.869, 4.007, 8.172], [4.387, 6.61, 6.901], [7.486, 3.445, 10.401], [3.671, 9.046, 7.941], [8.501, 10.65, 2.123], [5.384, 4.189, 5.716], [7.1, 6.217, 10.088], [7.062, 0.38, 10.701], [3.996, 1.538, 3.376], [0.926, 4.307, 9.046], [2.842, 5.086, 0.03], [4.327, 10.596, 10.292], [3.605, 1.049, 7.016], [3.062, 9.134, 2.735], [6.862, 1.941, 3.194], [4.713, 9.267, 5.445], [6.092, 10.551, 7.071], [10.737, 9.445, 9.201], [9.815, 0.792, 5.337], [6.657, 4.745, 7.743], [6.816, 7.905, 5.902], [9.343, 4.922, 8.888], [1.59, 1.66, 4.912], [5.799, 1.819, 8.782], [10.08, 3.216, 6.714], [5.1, 2.055, 0.726]], "Si": [[7.282, 7.934, 9.937], [10.601, 4.499, 7.693], [4.442, 4.828, 4.354], [9.31, 10.024, 4.912], [9.384, 9.552, 8.088], [4.951, 4.989, 7.214], [8.197, 7.715, 6.828], [2.622, 2.643, 3.888], [8.037, 3.268, 3.647], [1.242, 1.569, 9.261], [7.016, 0.983, 7.726], [3.915, 10.713, 2.696], [5.272, 2.427, 2.468], [7.099, 0.188, 3.04], [6.442, 2.045, 10.396], [5.745, 10.177, 0.341], [4.396, 10.257, 6.923], [10.544, 10.413, 10.638], [6.969, 3.727, 6.327], [0.124, 4.178, 2.376], [9.893, 7.728, 0.922], [2.936, 7.627, 7.015], [9.525, 1.559, 6.918], [5.184, 7.474, 5.519], [3.712, 1.189, 0.095], [8.237, 4.384, 0.918], [2.061, 9.349, 1.285], [0.959, 8.055, 9.384], [1.995, 6.602, 0.461], [10.802, 1.671, 4.235], [3.096, 7.499, 3.541], [1.253, 1.454, 1.525], [10.105, 10.223, 2.692], [6.425, 9.615, 5.664], [7.612, 4.787, 9.155], [0.408, 7.447, 6.259], [6.199, 5.455, 2.166], [8.435, 10.376, 0.435], [1.486, 5.541, 4.858], [4.057, 9.01, 9.663], [1.929, 1.347, 6.545], [4.178, 2.232, 8.282], [9.716, 4.235, 5.346], [3.026, 4.568, 1.754], [10.539, 5.041, 10.163], [2.639, 4.073, 9.456]]}}, "run_times": ["melt and quenches on learned NEPs in LAMMPS, and an anneal on PET-MAD-S 1.6, 6 runs (98 to 102 atoms): 2,297 to 3,117 s each on 4 vCPUs (Intel Xeon).", "r²SCAN+rVV10 relaxation in VASP, 6 runs (98 to 102 atoms): 294 to 4,526 s each on 16 vCPUs (AMD EPYC, Intel Xeon).", "r²SCAN response to a field in VASP, 3 runs (98 to 102 atoms): 658 to 1,142 s each on 16 vCPUs (AMD EPYC, Intel Xeon).", "r²SCAN+rVV10 force constants in VASP, 3 runs (98 to 102 atoms): 510 to 1,043 s each on 16 vCPUs (AMD EPYC).", "r²SCAN+rVV10 elastic constants in VASP, 6 runs (98 to 102 atoms): 610 to 1,065 s each on 16 vCPUs (AMD EPYC, Intel Xeon).", "HSE06 levels in VASP, 4 runs (98 to 102 atoms): 62 to 161 s each on 16 vCPUs (AMD EPYC, Intel Xeon).", "r²SCAN optical spectrum in VASP, 4 runs (98 to 102 atoms): 379 to 655 s each on 16 vCPUs (AMD EPYC, Intel Xeon).", "r²SCAN response to a field in VASP, with no result: 53 s on 16 vCPUs (Intel Xeon)."]}